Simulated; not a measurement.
{"formula": "AuTe2S", "space_group": "P-1", "property": "lattice thermal conductivity", "of": {"temperature_K": 600}, "method": {"name": "the phonons' Boltzmann equation with three-phonon, four-phonon and isotope scattering but none by electrons, and wave-like tunnelling between branches, on forces from r²SCAN+rVV10", "program": "The DFT code, phono3py 4.13 and FourPhonon 1.3, with our own scripts for the force constants", "known_error": "In our tests near 300 K, some in PBEsol, crystals that were too anharmonic for this method or had imaginary modes came out at 0.3 to 4 times the measured value."}, "notes": ["The crystal is taken as perfectly ordered, and any mixing of its elements on one kind of site, as in a solid solution, would usually lower the conductivity, and greatly if their masses differ widely.", "An element's sites are numbered in the order in which the structure lists them.", "The supercells' electrons are smeared by 0.2 eV, which weakens any anomaly that comes from the Fermi surface.", "Wavevectors q are in the reciprocal axes of the conventional cell.", "The values leave out spin–orbit coupling."], "caution": "Some of these results are doubtful; see the notes after them.", "values": {"conductivity_W_per_m_K": null}, "structure": {"cell": {"a": 4.105, "b": 6.654, "c": 8.613, "alpha": 106.85, "beta": 95.83, "gamma": 105.03}, "sites": [["Au", "2i", 0.1124, 0.2566, 0.0733], ["Te", "2i", 0.2982, 0.6941, 0.7063], ["Te", "2i", 0.516, 0.2215, 0.85], ["S", "2i", 0.1836, 0.2847, 0.6143]], "relaxed_in": "r²SCAN+rVV10", "starting_structure": "a calculated one from the Alexandria database"}, "ground_state": {"method": "r²SCAN+rVV10", "program": "dft", "energy_above_hull_meV_per_atom": 121, "magnetic_order": "none"}, "notes_on_the_results": {"notes": ["The conductivity isn't settled, since in displacements as large as thermal motion's at 600 K the cubic forces are 33.0% of the harmonic ones, and we trust force constants of the lattice at rest only up to 30%. The fitted force constants give no imaginary phonon.", "Its phonons' widths are on average 11.2% of their frequencies, where we trust this perturbation theory only up to 8%. Without four-phonon scattering, whose calculated rates are unsure once they are so high, the mean width would be 7.2%. Much of the heat would pass by tunnelling between modes, which this method overestimates in a crystal of weakly bound layers, chains or molecules. The solution itself came to 0.53 W/(m K), as a mean over directions. That and the figures below may be far off, and count as no values. In our tests, crystals that were too anharmonic mostly came out at 0.4 to 0.9 times their measured conductivities, but CuI at 4 times. The force constants were fitted to the forces in 178 randomly displaced supercells, without the long-range forces of Born charges, which need a gap.", "By direction, the solution came to 0.79 W/(m K) along a, 0.56 along b and 0.36 along c, and its principal values are 0.31, 0.45 and 0.83. The lowest lies 16° from the normal to a and b. The lowest isn't settled, since much of it is tunnelling between modes, which this method overestimates across weakly bound layers or chains.", "In r²SCAN+rVV10 the crystal has no gap, or one of under 0.1 eV. Heat that electrons carry, which is most of a good metal's, is left out, and so is their scattering of phonons. In our test, InAs, InSb and black phosphorus, whose calculated gaps are under 0.1 eV, came within 13% of their measured conductivities. Cu, TiC and θ-TaN came within 15% of the lattice's part in published calculations that have that scattering, but W was 4 times as high. Al was about 2 to 3.5 times as high as published even without it. TiN, HfN, TaC and NbC, which were checked for their high values, were 4 to 9 times as high as published lattice parts.", "The heat capacity is 1.54 MJ/(m³ K). In displacements as large as classical thermal motion's, the cubic forces are 33% of the harmonic ones. The strongest bonds set that figure, which says little of a loosely held atom. Over all the modes, most of which carry little heat, the phonons' widths are on average 11.2% of their frequencies, and would be 7.2% without four-phonon scattering. Four-phonon collisions make 21% of the scattering of those that carry the heat.", "Half of the heat is carried by phonons below 27 cm⁻¹, and nine tenths below 72, in a spectrum that reaches 257 and whose widest gap runs from 212 to 230. Half is carried by free paths of over 4.7 nm, in modes that hold 2.2% of the heat capacity. Half is carried by phonons that are faster than 1.3 km/s, and half by those that live longer than 3.2 ps. These medians follow whichever modes still carry the heat, so more scattering can raise them.", "By frequency, in steps of 20 cm⁻¹ from zero, the shares of the heat are 35, 39, 14, 4, 3 and 1%, with 4% above 120. By branch, counted from the lowest at each wavevector, the first 6 carry 25, 29, 21, 6, 4 and 2%, and the other 18 together 12%.", "These are the 8 modes with the largest shares of the heat on this mesh of 1,309 wavevectors, each with its number of equivalent wavevectors, its frequency, speed and lifetime, and their joint share: branch 3 at q = (1/17, 0, 0), ×2, 14 cm⁻¹, 2.9 km/s, 14 ps, 1.7%; branch 3 at q = (1/17, −1/11, 0), ×2, 15 cm⁻¹, 2.8 km/s, 15 ps, 1.7%; branch 3 at q = (0, 0, 1/7), ×2, 12 cm⁻¹, 2.2 km/s, 15 ps, 1.1%; branch 3 at q = (0, 1/11, −1/7), ×2, 13 cm⁻¹, 2.2 km/s, 13 ps, 1.0%; branch 2 at q = (0, 1/11, −1/7), ×2, 10 cm⁻¹, 2.0 km/s, 16 ps, 1.0%; branch 2 at q = (1/17, 0, 0), ×2, 8 cm⁻¹, 1.6 km/s, 27 ps, 1.0%; branch 2 at q = (0, 1/11, 0), ×2, 4 cm⁻¹, 0.99 km/s, 71 ps, 0.9%; branch 2 at q = (0, 0, 1/7), ×2, 9 cm⁻¹, 1.7 km/s, 19 ps, 0.9%. The modes nearest Γ also stand for the longer waves that the mesh misses, so their shares, and those of the lowest frequencies, depend on the mesh. The four-phonon rates are sampled at random, so the lifetime and share of a mode that is scattered mostly that way can be far off.", "It would be 23% higher without four-phonon scattering, the same with one isotope of each element, and 3% lower by relaxation times, which treat every collision as resisting the flow. Tunnelling between modes gives 29% of it, or 0.16 W/(m K), which is left out of the shares of the heat above. Our own correction for the longest sound waves, which phono3py's mesh samples poorly, gives 5% of the conductivity. In grains of 100 nm, whose walls scatter every phonon, it is 0.50 W/(m K), or 94% as much. That includes 0.16 W/(m K) of tunnelling, which was calculated again with the walls' scattering added to the modes' widths. Of the heat in those grains, tunnelling aside, half is carried below 28 cm⁻¹ and nine tenths below 76, and the lowest three branches carry 73%. Tunnelling isn't calculated again for the mean values without four-phonon scattering and with one isotope of each element, but is held at 0.16 W/(m K).", "By the fitted force constants, the lowest optical mode at Γ is 32 cm⁻¹, with 66% of its kinetic energy on Te (34% on Te2 and 32% on Te1) and 29% on Au; and the lowest mode of the waves that double the cell, at q = (0, 0, 1/2), is 8 cm⁻¹, moving the atoms mostly along b, with 57% of its kinetic energy on Te (30% on Te2 and 26% on Te1) and 36% on Au. Under 40 cm⁻¹ the fit can be off by tens of cm⁻¹, and can hide a weak instability. A mode can be low because its atoms are heavy, so these shares needn't show which atom is held most loosely.", "At 600 K its phonons are strongly damped. Heat then also shifts their frequencies, which is left out, and can change the value by a third or more.", "Its harmonic spectrum, by frozen waves, leaves it unsettled whether any mode is imaginary. The lowest came out at 3i cm⁻¹ at q = (0, 0, 1/2)."]}, "run_times": {"this_property": ["Drawing of randomly displaced supercells: 1 s on 4 vCPUs (Intel Xeon).", "r²SCAN+rVV10 single point, 182 runs: from 13 s (24 atoms, 3×3×3 k-mesh) to 2.2 min (40 atoms, 48 k-points) on 16 vCPUs (Intel Xeon), summing to 92 min.", "phono3py and FourPhonon, phonon Boltzmann transport with three-phonon scattering and randomly sampled four-phonon processes, after a fit of force constants to given forces (8 atoms, 1,309 three-phonon q-points): 8.5 min on 16 vCPUs (AMD EPYC).", "Together these used 27 vCPU-hours."]}}